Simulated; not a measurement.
{"formula": "RbBiHgTe3", "space_group": "Cmcm", "property": "Bader charges", "method": {"name": "r²SCAN+rVV10, with Bader's analysis of the density", "program": "our DFT code", "known_error": "In our tests on over 100 crystals, our DFT code's and VASP's mean charges of an element differed by 0.01 e in the median, and by about 0.3 e at most, in perchlorates, where our DFT code's match a calculation with all the electrons."}, "notes": ["Sites are numbered by element in the order of the structure's list, and are given only where an element's atoms differ by 0.05 e or more.", "A Bader charge is not an oxidation state: in a salt it's usually smaller, and in an alloy it also counts how the atoms share the space.", "Our own script averages the atoms' charges, and gives any maximum of the density on a bond between two like atoms of a non-metal or metalloid to those atoms.", "The values leave out spin–orbit coupling.", "The remaining notes are on the crystal's structure and ground state.", "The ground state's two gaps alone don't show whether spin–orbit coupling has inverted the bands.", "Without spin–orbit coupling, the gap in r²SCAN+rVV10 of a compound of Pb, Bi or Po can be far wider than the real one, as it is in PbTe and Bi₂Te₃.", "With spin–orbit coupling a gap in r²SCAN+rVV10 is usually too narrow, unless the bands are inverted, so it needn't be nearer the real one than the gap without."], "structure": {"cell": {"a": 4.564, "b": 15.693, "c": 11.84}, "sites": [["Rb", "4c", 0, 0.2486, 0.25], ["Bi", "4a", 0, 0, 0], ["Hg", "4c", 0, 0.5489, 0.25], ["Te", "4c", 0, 0.9322, 0.25], ["Te", "8f", 0, 0.3641, 0.5423]], "relaxed_in": "r²SCAN+rVV10", "starting_structure": "a calculated one, made by putting other elements into a structure from the Materials Project or the Crystallography Open Database and relaxing it with the learned potential PET-OMat"}, "values": {"mean_charges_e": {"Rb": 0.8, "Bi": 0.88, "Hg": 0.07, "Te": -0.58}, "charges_of_unlike_sites_e": {"Te1": -0.55, "Te2": -0.6}, "mean_basin_volumes_Å3": {"Rb": 28.9, "Bi": 25.9, "Hg": 26.7, "Te": 43.5}}, "ground_state": {"method": "r²SCAN+rVV10", "program": "our DFT code", "energy_above_hull_meV_per_atom": 0, "magnetic_order": "none"}, "notes_on_the_results": {"notes": ["The remaining notes are on the crystal's structure and ground state.", "The crystal's relaxation began in space group Cmc2_1 with 12 atoms in the primitive cell, and ended within 0.03 Å of the higher symmetry of space group Cmcm."]}, "run_times": {"this_property": ["Our DFT code, r²SCAN+rVV10 single point with Bader charges (12 atoms, 96 k-points): 47 s on 4 vCPUs (AMD EPYC)."]}}